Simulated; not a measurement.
{"formula": "ScHf2Pt3", "space_group": "Pmmn", "property": "plasma frequency and Fermi velocity", "method": {"name": "r²SCAN", "program": "The DFT code and BoltzTraP2 26.3.1", "known_error": "In our tests on 28 metals, its plasma frequencies missed the measured ones by 13% in the median and were mostly too high, most of all in the magnets Fe and FeSn, at 1.7 and 2.6 times the measured."}, "notes": ["BoltzTraP2 interpolated the bands from 432 irreducible k-points. The sums over the Fermi surface are at 300 K, without spin–orbit coupling. The plasma frequency is Drude's, unscreened. All electrons are taken to have one mean free path λ, which isn't calculated. Correlations that make electrons heavier are left out."], "structure": {"origin_choice": 2, "cell": {"a": 4.57, "b": 14.068, "c": 3.465}, "sites": [["Sc", "2a", 0.25, 0.25, 0.0434], ["Hf", "4e", 0.25, 0.586, 0.9941], ["Pt", "2b", 0.25, 0.75, 0.3892], ["Pt", "4e", 0.25, 0.0731, 0.4325]], "relaxed_in": "r²SCAN", "starting_structure": "a calculated one from the Alexandria database"}, "values": {"plasma_frequency_eV": 4.37, "rms_fermi_velocity_1e5_m_per_s": 5.1, "resistivity_times_mean_free_path_1e-16_ohm_m2": 14.2, "lowest_plasma_frequency_eV": 3.43, "highest_plasma_frequency_eV": 5.3, "resistivity_times_mean_free_path_along_best_axis_1e-16_ohm_m2": 9.52, "resistivity_times_mean_free_path_along_worst_axis_1e-16_ohm_m2": 23.2}, "ground_state": {"method": "r²SCAN", "program": "dft", "energy_above_hull_meV_per_atom": 110, "magnetic_order": "none"}, "notes_on_the_results": {"notes": ["The plasma frequency is 5.30 eV along c, 4.17 along a and 3.43 along b, with a root mean square of 4.37. On their own k-mesh, these sums have 0.52 states per eV and atom at the Fermi level.", "The resistivity times λ is 9.52 × 10⁻¹⁶ Ω m² along c, 15.8 along a and 23.2 along b, with a harmonic mean of 14.2."]}, "run_times": {"this_property": ["r²SCAN single point with band energies, 5 runs (12 atoms, 192 k-points): from 9 s (bands at 80 k-points) to 28 s (bands at 180 k-points) on 16 vCPUs, summing to 89 s.", "BoltzTraP2, band interpolation and Boltzmann transport, 3 runs (12 atoms, 10 bands): from 6 s (80 irreducible k-points) to 7 s (180 irreducible k-points) on 4 vCPUs, summing to 19 s.", "Together these used 25 vCPU-minutes."]}}